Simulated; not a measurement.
{"molecule": "Ge(OH)", "what": "The cross section and rate for the ionisation of hydroxogermanium by electrons, with its polarisability, in the gas", "formula": "HGeO", "ligands": {"OH": "hydroxo"}, "about": "Each species is calculated as one molecule in vacuum, in its lowest form found. Molecules are chosen to fill series, and some have never been made.", "series": ["The ions of M(OH), in the gas", "The ions of GeX, in the gas", "The ions of GeHₙ(OH), in the gas", "The ions of GeMeₙ(OH), in the gas", "The ions of GeFₙ(OH), in the gas", "The ions of GeClₙ(OH), in the gas", "The ions of Ge(OH)ₙ, in the gas"], "method": {"structure": "The lowest form found of the neutral, a doublet, from starts that the learned potential OrbMol-v2 proposed. It was relaxed in ωB97X-D3(BJ), in PySCF.", "cross_section": "The binary-encounter-Bethe (BEB) model of Kim and Rudd (Phys. Rev. A 50, 3954), a formula with no fitted constant, on the binding and kinetic energies of Hartree–Fock orbitals from PySCF 2.15.1. Those are in def2-TZVP. The level with the largest share (96%) of the orbital that ωB97X-D3(BJ)'s ion lacks is moved to ωB97M-V's vertical ionisation energy, as is any that lies above that, and the others keep Hartree–Fock's energies, which are often too deep. The rates depend strongly on those levels, so they're rougher than the peak. It's the total over all the ions that a collision gives, but leaves out excitation followed by autoionisation. Orbitals of like energies are listed together. Atoms beyond Ne have that basis uncontracted, and SBKJC core potentials, after Huo and Kim (Chem. Phys. Lett. 319, 576). Ionisation from those cores is left out.", "on_G₀W₀'s_levels": "The same sum, on ωB97X-D3(BJ)'s orbitals in that basis, with their binding energies from PySCF's G₀W₀ (density-fitted, by analytic continuation), and with no level moved. Each estimates a band of the photoelectron spectrum, without spin–orbit coupling, though beyond about 20 eV a real band often breaks up into satellites. Levels that DFT puts deeper than 40 eV only keep DFT's energies, and are marked so. A level's make-up is Löwdin's, in the free atoms' orbitals. Each spin has levels of its own, which only roughly stand for the ion's multiplets.", "dipole_and_polarisability": "ωB97M-V without its VV10 term, in PySCF, with all electrons in x2c-TZVPPall and diffuse functions. The polarisability is the electronic part alone, from the dipole in small static fields."}, "checks_against_measurements": ["On 13 measured peak cross sections of main-group molecules (etchants, CO2 and halides of Si, Ga, Ge and Sn), BEB on Hartree–Fock's levels is off by a mean of 1.54 Å² (20.6%), and it misses the limits that were set beforehand (20% in values, 50% in their differences, and 85% of those with the right sign). Its mean signed error is -9.8%, and its largest is 3.71 Å². Its differences between related molecules are 38% off, and 10 of the 11 that are clearly not zero have the right sign. On those 13, BEB on G₀W₀'s levels is off by 22.7%, and misses the limits too. On 7 more (alcohols, oxides of nitrogen and C2H2), which are too few to judge, the two are off by 12.5% and 20.6%, or 16.1% and 19.5% with a rough value for SiMe4.", "The rates, and the cross sections away from the peak, aren't checked.", "On 240 measured photoelectron bands up to 20 eV, of 50 small closed-shell molecules with no metal (matched in order), G₀W₀ is off by a mean of 0.24 eV (1.6%) and at most 1.0 eV, which passes the limit of 3% that was set beforehand. On 58 measured first bands of closed shells, many with heavy atoms, G₀W₀ is off by a mean of 0.15 eV (1.3%) and at most 0.5 eV, which passes the limit of 3% that was set beforehand. Radicals' aren't checked.", "On 16 measured polarisabilities (of hydrides, halides, three metallocenes and OsO4), ωB97M-V is off by a mean of 0.31 Å³ (3.6%), which passes the limit of 6% that was set beforehand, as do its trends. It had no case like this one, so this counts as unchecked."], "vertical_ionisation_energy_eV": {"ωB97M-V": 7.05, "PBE0-D3(BJ)": 7.18, "r²SCAN-D4": 7.25, "B2GP-PLYP-D3(BJ)": 7.08, "CCSD(T)": 7.13}, "Hartree–Fock_orbitals_[binding_eV,kinetic_eV,electrons]": [[7.3, 13.6, 1, "moved to the ionisation energy"], [11.4, 25.8, 1], [12.5, 33.9, 1], [13.6, 55.2, 2], [15.4, 48.5, 1], [16.3, 46.0, 1], [19.0, 42.1, 1], [19.6, 36.8, 1], [35.7, 71.3, 2], [559.3, 794.5, 2]], "BEB_cross_section_Å²": {"8 eV": 0.237, "10 eV": 0.718, "12 eV": 1.14, "15 eV": 1.86, "20 eV": 3.03, "30 eV": 4.52, "50 eV": 5.5, "70 eV": 5.58, "100 eV": 5.28, "200 eV": 4.07, "500 eV": 2.35, "1000 eV": 1.42}, "its_peak": {"eV": 63, "Å²": 5.6}, "BEB_rate_coefficient_for_Maxwellian_electrons_m³_per_s": {"kT = 2 eV": {"value": 7.3e-16, "with_the_methods'_highest_and_lowest_ionisation_energies": [6.4e-16, 7.3e-16]}, "kT = 3 eV": {"value": 3.4e-15, "with_the_methods'_highest_and_lowest_ionisation_energies": [3.1e-15, 3.4e-15]}, "kT = 5 eV": {"value": 1.4e-14, "with_the_methods'_highest_and_lowest_ionisation_energies": [1.3e-14, 1.4e-14]}, "kT = 10 eV": {"value": 5.2e-14, "with_the_methods'_highest_and_lowest_ionisation_energies": [5e-14, 5.2e-14]}}, "on_G₀W₀'s_levels": {"G₀W₀_levels_[binding_eV,kinetic_eV,electrons,make-up]": [[7.1, 14.6, 1, "93% Ge 4p"], [11.3, 35.4, 1, "43% O 2p, 38% Ge 4s"], [11.9, 40.4, 1, "53% O 2p, 29% Ge 4s"], [12.3, 55.1, 2, "90% O 2p"], [14.2, 44.7, 1, "57% O 2p, 25% Ge 4s"], [14.8, 43.8, 1, "52% O 2p, 26% Ge 4s"], [17.8, 39.4, 1, "60% O 2p, 26% Ge 4s"], [18.1, 35.2, 1, "54% O 2p, 35% Ge 4s"], [30.8, 71.6, 2, "73% O 2s"], [523.0, 793.9, 2, "100% O 1s", "DFT's"]], "BEB_cross_section_Å²": {"8 eV": 0.201, "10 eV": 0.656, "12 eV": 1.06, "15 eV": 1.9, "20 eV": 3.18, "30 eV": 4.77, "50 eV": 5.85, "70 eV": 5.95, "100 eV": 5.64, "200 eV": 4.35, "500 eV": 2.52, "1000 eV": 1.52}, "its_peak": {"eV": 64, "Å²": 5.96}, "BEB_rate_coefficient_for_Maxwellian_electrons_m³_per_s": {"kT = 2 eV": 6.9e-16, "kT = 3 eV": 3.3e-15, "kT = 5 eV": 1.4e-14, "kT = 10 eV": 5.4e-14}, "agreement": "Its first level, at 7.14 eV, is 1% above ωB97M-V's vertical ionisation energy without its spin–orbit shift. Its peak is 6% above that on Hartree–Fock's levels, and its rate at kT = 3 eV is 3% below theirs."}, "in_ωB97M-V": {"dipole_moment_D": 1.31, "mean_polarisability_Å³": 6.41}, "atoms_in_ωB97X-D3(BJ)_Å": "Ge 0.000 0.000 0.000; O 0.505 -0.036 1.713; H 0.683 -0.912 2.070", "run_times": ["ωB97X-D3(BJ) relaxations of a neutral species, with its vibrations, and its single points in four functionals and with spin–orbit coupling, and its ions at that structure, its Hartree–Fock orbitals and its dipole in small fields, in PySCF (3 atoms): 98 s on 4 vCPUs (Intel Xeon).", "ωB97X-D3(BJ) single points of a neutral and its cation, with the neutral's Hartree–Fock orbitals and G0W0 levels, in PySCF (3 atoms): 16 s on 4 vCPUs (Intel Xeon)."]}